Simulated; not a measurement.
{"formula": "C15H13F2NO4", "space_group": "P-1", "property": "electric field gradients and quadrupole couplings", "method": {"name": "r²SCAN+rVV10", "program": "dft", "known_error": "In our tests on 74 crystals, 83 quadrupole couplings of various elements lay typically 10% from the measured ones, and within 25% four times in five, though small ones can be far off."}, "notes": ["The gradients are for atoms at rest. Vzz is the tensor's principal value of largest size. A coupling is the size of eQVzz/h, for the isotope's tabulated quadrupole moment Q (Stone, IAEA, INDC(NDS)-0833, 2021). A site's number counts its element's sites in the structure's order.", "Our tests had no ²H, and no ¹⁴N in a molecule. Where water or a CH₃, NH₃ or NH₄ group turns, a measured coupling is an average, and can be far smaller.", "The remaining notes are on the crystal's structure and ground state.", "In a crystal of molecules, the gap in r²SCAN+rVV10 was typically 35 to 45% narrower than by G₀W₀ in our tests."], "caution": "Some of these results are doubtful; see the notes after them.", "structure": {"cell": {"a": 5.59, "b": 6.916, "c": 16.84, "alpha": 80.51, "beta": 88.15, "gamma": 81.95}, "sites": [["C", "2i", 0.0034, 0.2487, 0.0208], ["C", "2i", 0.0546, 0.2607, 0.8017], ["C", "2i", 0.0747, 0.7089, 0.0627], ["C", "2i", 0.092, 0.7535, 0.8385], ["C", "2i", 0.1402, 0.1522, 0.1814], ["C", "2i", 0.1613, 0.7047, 0.9184], ["C", "2i", 0.1694, 0.007, 0.5906], ["C", "2i", 0.1886, 0.6607, 0.2212], ["C", "2i", 0.238, 0.158, 0.0409], ["C", "2i", 0.2315, 0.4376, 0.3534], ["C", "2i", 0.2574, 0.6404, 0.3074], ["C", "2i", 0.2593, 0.4189, 0.4453], ["C", "2i", 0.3053, 0.1089, 0.121], ["C", "2i", 0.3083, 0.1786, 0.5652], ["C", "2i", 0.3472, 0.6096, 0.1625], ["H", "2i", -0.0208, 0.0478, 0.5748], ["H", "2i", 0.1433, 0.749, 0.337], ["H", "2i", 0.1925, 0.1129, 0.2439], ["H", "2i", 0.184, 0.963, 0.6557], ["H", "2i", 0.2193, 0.7221, 0.7908], ["H", "2i", 0.2419, 0.88, 0.5624], ["H", "2i", 0.2375, 0.3089, 0.5916], ["H", "2i", 0.3412, 0.6315, 0.9352], ["H", "2i", 0.3662, 0.1282, -0.0065], ["H", "2i", 0.4453, 0.6638, 0.3118], ["H", "2i", 0.4853, 0.0349, 0.1371], ["H", "2i", 0.5003, 0.1393, 0.5787], ["H", "2i", 0.5328, 0.5508, 0.1781], ["O", "2i", 0.0988, 0.2377, 0.8844], ["O", "2i", 0.2239, 0.2106, 0.7595], ["O", "2i", 0.2424, 0.5617, 0.4789], ["O", "2i", 0.2936, 0.2306, 0.4777], ["N", "2i", 0.2932, 0.6317, 0.0833], ["F", "2i", 0.008, 0.3881, 0.3406], ["F", "2i", 0.3959, 0.2984, 0.3249]], "relaxed_in": "r²SCAN+rVV10", "starting_structure": "a measured one from the Crystallography Open Database"}, "values": {"sites": {"C1": {"Vzz_1e21_V_per_m2": 2.01, "asymmetry": 0.89}, "C2": {"Vzz_1e21_V_per_m2": -3.97, "asymmetry": 0.2}, "C3": {"Vzz_1e21_V_per_m2": -3.96, "asymmetry": 0.15}, "C4": {"Vzz_1e21_V_per_m2": 2.94, "asymmetry": 0.12}, "C5": {"Vzz_1e21_V_per_m2": 3.5, "asymmetry": 0.06}, "C6": {"Vzz_1e21_V_per_m2": 3.44, "asymmetry": 0.19}, "C7": {"Vzz_1e21_V_per_m2": 0.84, "asymmetry": 0.2}, "C8": {"Vzz_1e21_V_per_m2": -1.36, "asymmetry": 0.86}, "C9": {"Vzz_1e21_V_per_m2": 3.28, "asymmetry": 0.16}, "C10": {"Vzz_1e21_V_per_m2": -4.97, "asymmetry": 0.71}, "C11": {"Vzz_1e21_V_per_m2": -1.26, "asymmetry": 0.97}, "C12": {"Vzz_1e21_V_per_m2": 3.12, "asymmetry": 0.9}, "C13": {"Vzz_1e21_V_per_m2": 3.19, "asymmetry": 0.01}, "C14": {"Vzz_1e21_V_per_m2": 5.46, "asymmetry": 0.1}, "C15": {"Vzz_1e21_V_per_m2": 3.55, "asymmetry": 0.67}, "H1": {"Vzz_1e21_V_per_m2": 2.8, "asymmetry": 0.01, "isotope": "2H", "quadrupole_coupling_size_MHz": 0.194, "highest_NQR_line_MHz": 0.146}, "H2": {"Vzz_1e21_V_per_m2": 2.74, "asymmetry": 0.04, "isotope": "2H", "quadrupole_coupling_size_MHz": 0.189, "highest_NQR_line_MHz": 0.144}, "H3": {"Vzz_1e21_V_per_m2": 2.87, "asymmetry": 0.05, "isotope": "2H", "quadrupole_coupling_size_MHz": 0.198, "highest_NQR_line_MHz": 0.151}, "H4": {"Vzz_1e21_V_per_m2": 2.83, "asymmetry": 0.02, "isotope": "2H", "quadrupole_coupling_size_MHz": 0.195, "highest_NQR_line_MHz": 0.148}, "H5": {"Vzz_1e21_V_per_m2": 2.86, "asymmetry": 0.06, "isotope": "2H", "quadrupole_coupling_size_MHz": 0.198, "highest_NQR_line_MHz": 0.151}, "H6": {"Vzz_1e21_V_per_m2": 2.8, "asymmetry": 0.03, "isotope": "2H", "quadrupole_coupling_size_MHz": 0.193, "highest_NQR_line_MHz": 0.146}, "H7": {"Vzz_1e21_V_per_m2": 2.69, "asymmetry": 0.06, "isotope": "2H", "quadrupole_coupling_size_MHz": 0.186, "highest_NQR_line_MHz": 0.142}, "H8": {"Vzz_1e21_V_per_m2": 2.75, "asymmetry": 0.05, "isotope": "2H", "quadrupole_coupling_size_MHz": 0.19, "highest_NQR_line_MHz": 0.145}, "H9": {"Vzz_1e21_V_per_m2": 2.89, "asymmetry": 0.06, "isotope": "2H", "quadrupole_coupling_size_MHz": 0.199, "highest_NQR_line_MHz": 0.153}, "H10": {"Vzz_1e21_V_per_m2": 2.65, "asymmetry": 0.02, "isotope": "2H", "quadrupole_coupling_size_MHz": 0.183, "highest_NQR_line_MHz": 0.139}, "H11": {"Vzz_1e21_V_per_m2": 2.8, "asymmetry": 0.05, "isotope": "2H", "quadrupole_coupling_size_MHz": 0.194, "highest_NQR_line_MHz": 0.148}, "H12": {"Vzz_1e21_V_per_m2": 2.71, "asymmetry": 0.08, "isotope": "2H", "quadrupole_coupling_size_MHz": 0.188, "highest_NQR_line_MHz": 0.145}, "H13": {"Vzz_1e21_V_per_m2": 2.82, "asymmetry": 0.06, "isotope": "2H", "quadrupole_coupling_size_MHz": 0.195, "highest_NQR_line_MHz": 0.15}, "O1": {"Vzz_1e21_V_per_m2": 14.0, "asymmetry": 0.09, "isotope": "17O", "quadrupole_coupling_size_MHz": 8.69, "highest_NQR_line_MHz": 2.6}, "O2": {"Vzz_1e21_V_per_m2": -13.7, "asymmetry": 0.15, "isotope": "17O", "quadrupole_coupling_size_MHz": 8.5, "highest_NQR_line_MHz": 2.54}, "O3": {"Vzz_1e21_V_per_m2": -14.8, "asymmetry": 0.03, "isotope": "17O", "quadrupole_coupling_size_MHz": 9.16, "highest_NQR_line_MHz": 2.75}, "O4": {"Vzz_1e21_V_per_m2": 15.1, "asymmetry": 0.23, "isotope": "17O", "quadrupole_coupling_size_MHz": 9.34, "highest_NQR_line_MHz": 2.77}, "N": {"Vzz_1e21_V_per_m2": -8.39, "asymmetry": 0.04, "Vzz_axis": "at 58° to its shortest bond (to C)", "isotope": "14N", "quadrupole_coupling_size_MHz": 4.15, "highest_NQR_line_MHz": 3.15}, "F1": {"Vzz_1e21_V_per_m2": 27.7, "asymmetry": 0.11}, "F2": {"Vzz_1e21_V_per_m2": 27.4, "asymmetry": 0.09}}}, "ground_state": {"method": "r²SCAN+rVV10", "program": "dft", "energy_above_hull_meV_per_atom": 268, "magnetic_order": "none"}, "notes_on_the_results": {"notes": ["By Löwdin's projections, N's p orbital along the axis of Vzz holds 1.60 electrons, and the two across it 1.17 each on average. These counts move charge from anions to cations, so they compare only between sites with like neighbours, and to about 0.03 electron. In our tests such counts followed large changes of a gradient, but not always those of about 10%.", "Where the asymmetry is near 1, Vzz's sign and axis say little.", "The remaining notes are on the crystal's structure and ground state.", "Its volume ends 7% smaller than in the measured structure from which it began. The calculation leaves out thermal and zero-point expansion."]}, "run_times": {"this_property": ["r²SCAN+rVV10 single point with electric field gradients (70 atoms, 72 k-points): 59 s on 16 vCPUs (Intel Xeon).", "r²SCAN+rVV10 single point (70 atoms, 72 k-points): 2.1 min on 16 vCPUs (Intel Xeon).", "Together these used 50 vCPU-minutes."]}}